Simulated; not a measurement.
{"formula": "NaSmSe2", "space_group": "R-3m", "property": "point defect", "of": {"defect": "N on Se's site"}, "method": {"name": "HSE06 supercell at one k-point, with the atoms held where r²SCAN+rVV10 left them after a search in PBEsol, and corrected for its size", "program": "VASP 6.6.1, with our DFT code for the band gap and the permittivities, and pydefect 0.10.1 for the correction", "known_error": "Only two deep acceptors' levels were checked, which were 0.06 and 0.13 eV deeper than measured; it binds localised holes less deeply than our study in r²SCAN, by up to 2 eV in the widest gaps."}, "notes": ["Charges from +3 to −1 were calculated, in a supercell of 48 atoms whose images lie 11.1 Å apart. There, at one mean-value k-point, away from Γ, VASP relaxed 19 defect structures with PBEsol, and then, with r²SCAN+rVV10, the best at each charge that the defect held. A relaxation stops, often at its first step in the second functional, once it is predicted to gain under 4 meV more in the first or 8 meV in the second, and that gain is counted. One that runs out of steps may have up to 50 meV left. The size correction (after Kumagai and Oba) uses a static permittivity of 9.2 to 16.2 by axis.", "The remaining notes are on the crystal's structure and ground state.", "Sm is calculated as trivalent, with its 4f electrons held in the core, so their moment and levels are left out. Its PAW file is pslibrary's, regenerated with an added f projector that was set by agreement with VASP.", "Sm's empty 4f level may really lie below the conduction band, and narrow the gap.", "The gap in r²SCAN+rVV10 is usually too narrow, unless a real 4f level lies inside it."], "caution": "Some of these results are doubtful; see the notes after them.", "values": {"host_band_gap_eV": 2.54, "stable_charges": null, "transition_levels": [{"charges": "+2/-1", "above_valence_band_eV": null, "below_conduction_band_eV": null}]}, "structure": {"cell": {"a": 4.191, "c": 20.617}, "sites": [["Na", "3a", 0, 0, 0], ["Sm", "3b", 0, 0, 0.5], ["Se", "6c", 0, 0, 0.2458]], "relaxed_in": "r²SCAN+rVV10", "starting_structure": "a calculated one from the Materials Project"}, "ground_state": {"method": "r²SCAN+rVV10", "program": "our DFT code", "energy_above_hull_meV_per_atom": 0, "magnetic_order_without_4f_moments": "none"}, "notes_on_the_results": {"notes": ["VASP then ran HSE06 on four of the defect's structures and on the perfect cell, with the atoms held. Those are the states that were stable in r²SCAN or might become so, and the hybrid hasn't tested any other charge. The valence-band top is the perfect cell's highest level, moved by r²SCAN's step from its k-point to the true top, and the gap of 2.5 eV is HSE06's by our DFT code. The 4f electrons of Sm are held in the core, so any band edge, level or trapping that they would bring is left out.", "The study in r²SCAN has these doubts. The closed shell at a charge of +1 came out unstable beside a stable open one, from whose structure it wasn't started. So a lower form or spin of it may have been missed, and its energy and levels aren't settled. The hybrid ran only on its structures, so a level beside a charge of +1 isn't settled here either.", "As the Fermi level rises through the gap, the defect's charge seems to go from +2 to −1. (+2/−1) isn't settled, and came out 0.46 eV above the valence-band top and 2.08 eV below the conduction-band bottom. It takes more than one electron at once (negative U), and there the charge +1 lies 0.06 eV higher and 0 lies 0.17 eV higher.", "Counting from the valence-band top, the study from r²SCAN+rVV10's energies, in the same gap, has (+2/0) at 0.33 eV; (0/−1) at 0.38 eV. That study's energy at a charge of 0 isn't plain r²SCAN's, whose self-interaction tends to spread a carrier. The trapped hole's energy is taken from its orbital, as calculated in the same structure without that carrier. Not all of that study's levels are settled.", "At a charge of −1, it has 3 Sm at 2.25 Å, where Se had 3 Sm at 2.92 Å and 3 Na at 3.02 Å (of which 3 Na are now 3.64 Å away), and lies 0.8 Å off the site. At a charge of +2, with one unpaired electron and 67% of the atoms' spin on one N, it has 1 Se at 1.88 Å and 2 Sm at 2.33 Å, where Se had 3 Sm at 2.92 Å and 3 Na at 3.02 Å (of which 3 Na are now 3.81 to 5.05 Å away and 1 Sm is now 3.92 Å away), and lies 2.2 Å off the site.", "With self-interaction taken out, the study in r²SCAN traps a hole 0.38 eV from the valence-band top, at a charge of 0. Methods can differ by half an eV or more on such a carrier, even on one structure.", "At a charge of +2 it has moved so far that it is really an interstitial beside a vacancy. Only the nearest neighbours are listed, so longer bonds may be left out.", "HSE06 often makes so wide a gap too narrow, by a few tenths of an eV or, in the widest, by over 2 eV, so levels may lie further from one edge or both than is given, and one just inside the true gap may be missed.", "The remaining notes are on the crystal's structure and ground state.", "An estimate puts this formula's other structure higher. It rests on a stored DFT result in VASP's r²SCAN+rVV10, shifted by a fit to the scale of our DFT code's r²SCAN+rVV10. Only the shift depends on a structure that a learned potential relaxed."]}, "run_times": {"this_property": ["Our DFT code, r²SCAN single point, 2 runs (4 atoms): 6 s (108 k-points) and 8 s (392 k-points) on 4 vCPUs (AMD EPYC).", "Our DFT code, r²SCAN single point with band energies, 3 runs (4 atoms): from 5 s (196 k-points, bands at 4 k-points) to 9 s (108 k-points, bands at 68 k-points) on 4 vCPUs (AMD EPYC), summing to 20 s.", "Our DFT code, HSE06 single point with band energies (4 atoms, 108 k-points, bands at 1 k-point): 18 s on 16 vCPUs (AMD EPYC).", "Our DFT code, r²SCAN DFPT Γ-point phonons, permittivity and Born charges with their ground state (4 atoms, 196 k-points, 256-point k-mesh for the field's response in a reduced basis, 1,944-point k-mesh for the sum of the electric susceptibility): 4.8 min on 4 vCPUs (AMD EPYC).", "pydefect, finite-size charge corrections, 32 runs: 2 to 4 s each on 4 vCPUs (AMD EPYC), summing to 81 s.", "Its runs, timed or not, include those on the perfect crystal, and the semilocal search for the defect's structures."]}}